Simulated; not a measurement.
{"formula": "Cs2NaPuCl6", "space_group": "I4/m", "property": "orbital make-up of the electronic states", "method": {"name": "r²SCAN+U (U = 1 eV on Pu), with Löwdin's projections of the states", "program": "dft", "known_error": "We haven't tested it with a U on an f shell, and without a U another choice of orbitals often changes a share by 10 to 60% of itself, and typically moves a centre by 0.1 eV, or by 0.3 for an early metal's d and 0.7 for a metal's p."}, "notes": ["The DFT code projects the states on free atoms' orbitals, made orthogonal by Löwdin's method, and our own script averages over energy, so counts and shares are approximate.", "A shell's centre is the mean energy of the middle 80% of its filled states, over all its element's atoms, and its marks are the means around their 10% and 90% points. Its count includes its share of the bonds, so a formally empty shell has one too.", "Energies are from the valence-band top, and states are counted down to −12 eV, or −17 for Cs 5p, Pu 6d and Cl 3p. A shell may have gaps between its marks, so its centre is a mean and needn't be a level. Weight in a distant band can pull a mark far out, and the centre too.", "The U lowers the filled states of the shell that it acts on and raises the empty ones, so these figures depend on its size.", "In reality the 5f states of Pu are much changed by spin–orbit coupling and by correlation, which are left out, so their figures are only a rough guide.", "The shares of the highest filled and the lowest empty state are means over any states that are degenerate with them. Those within 0.3 eV can differ, since a flatter band nearby can outweigh that state.", "The rest of the states lies in shells that aren't named, such as most elements' outer s, or in no orbital, as between the atoms. Most metals' empty p shells aren't projected on, so their neighbours' counts and shares take in part of that weight.", "The empty d shell of Cs isn't projected on, so the other atoms' shares take in part of that weight.", "The d shell of Pu is wide enough to take in part of the neighbours' states, so its weight in the filled states can be too high.", "These states are calculated without spin–orbit coupling, which would split Cs 5p.", "The remaining notes are on the crystal's structure and ground state.", "With spin–orbit coupling a gap in r²SCAN+U is usually too narrow, so it needn't be nearer the real one than the gap without.", "r²SCAN+U can choose the wrong magnetic order, or give one to a crystal that really has none."], "caution": "The crystal's structure or ground state is in some doubt; see the notes after the results.", "structure": {"cell": {"a": 7.676, "c": 10.988}, "sites": [["Cs", "4d", 0, 0.5, 0.25], ["Na", "2a", 0, 0, 0], ["Pu", "2b", 0, 0, 0.5], ["Cl", "4e", 0, 0, 0.2513], ["Cl", "8h", 0.2259, 0.2779, 0]], "relaxed_in": "r²SCAN+U (U = 1 eV on Pu)", "starting_structure": "a calculated one from the Open Quantum Materials Database"}, "values": {"filled_shells": {"Cs 5p": {"electrons_per_atom": 6.0, "centre_eV": -7.7, "lower_mark_eV": -7.8, "upper_mark_eV": -7.7}, "Pu 6d": {"electrons_per_atom": 1.9, "centre_eV": null, "lower_mark_eV": null, "upper_mark_eV": -2.8}, "Pu 5f": {"electrons_per_atom": 5.2, "centre_eV": -0.54, "lower_mark_eV": -2.4, "upper_mark_eV": 0.0}, "Cl 3p": {"electrons_per_atom": 5.6, "centre_eV": -2.71, "lower_mark_eV": -3.6, "upper_mark_eV": -2.1}}, "shares_within_0.3_eV_of_the_valence_band_top_percent": {"Pu 5f": 93, "Cl 3p": 6, "the rest": 1}, "shares_within_0.3_eV_of_the_conduction_band_bottom_percent": {"Pu 5f": 92, "Cl 3p": 6, "the rest": 2}, "shares_of_the_highest_filled_state_percent": {"Pu 5f": 100}, "shares_of_the_lowest_empty_state_percent": {"Pu 5f": 93, "Cl 3p": 5, "the rest": 2}, "other_spins_edge_below_the_valence_band_top_eV": 1.87, "other_spins_edge_above_the_conduction_band_bottom_eV": 1.68, "top_and_bottom_have_opposite_spins": false}, "ground_state": {"method": "r²SCAN+U", "program": "dft", "energy_above_hull_meV_per_atom": 0, "magnetic_order": "ferromagnetic", "kind_of_order_is_decided_in_this_method": false}, "notes_on_the_results": {"notes": ["Part of Pu 6d lies far down, among the s bands, which pull its lower mark down to −15.0 eV, and can pull its centre too, which comes out at −5.90 eV, so neither is given as a value.", "The highest energy at which Cs 5p holds most of the states is −7.64 eV, and the next band begins 3.25 eV above that.", "The remaining notes are on the crystal's structure and ground state.", "The ground state's moments on plutonium are the spins alone, without the orbital moments that spin–orbit coupling brings. The real moments on plutonium, and their order, may be quite different, or they may vanish.", "The magnetic order is undecided, since the lowest states are too close to rank with confidence. The spins lie 7.7 Å or more apart and hardly couple, so they would be paramagnetic at all but the lowest temperatures.", "The electrons with a U may settle in several states, and this is the lowest that a search found in this cell."]}, "run_times": {"this_property": ["r²SCAN+U single point with density of states (10 atoms, 5×5×5 k-mesh, 10×10×10 k-mesh for the density of states, spin-polarised): 24 s on 16 vCPUs (AMD EPYC)."]}}